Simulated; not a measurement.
{"formula": "Ca3Zn7Ga4", "space_group": "C2/m", "property": "Bader charges", "method": {"name": "r²SCAN, with Bader's analysis of the density", "program": "our DFT code", "known_error": "In our tests on over 100 crystals, our DFT code's and VASP's mean charges of an element differed by 0.01 e in the median, and by about 0.3 e at most, in perchlorates, where our DFT code's match a calculation with all the electrons."}, "notes": ["Sites are numbered by element in the order of the structure's list, and are given only where an element's atoms differ by 0.05 e or more.", "A Bader charge is not an oxidation state: in a salt it's usually smaller, and in an alloy it also counts how the atoms share the space.", "Our own script averages the atoms' charges, and gives any maximum of the density on a bond between two like atoms of a non-metal or metalloid to those atoms.", "Electrons between the atoms, as in an electride, count as an atom's unless the density has a maximum there."], "values": {"mean_charges_e": {"Ca": 1.35, "Zn": -0.28, "Ga": -0.53}, "charges_of_unlike_sites_e": {"Zn1": -0.26, "Zn2": -0.31, "Zn3": -0.38, "Zn4": -0.15, "Ga1": -0.48, "Ga2": -0.58}, "mean_basin_volumes_Å3": {"Ca": 13.7, "Zn": 18.4, "Ga": 21.7}}, "structure": {"cell": {"a": 15.812, "b": 4.261, "c": 9.548, "beta": 127.07}, "sites": [["Ca", "2a", 0, 0, 0], ["Ca", "4i", 0.2996, 0, 0.2997], ["Zn", "2c", 0, 0, 0.5], ["Zn", "4i", 0.1355, 0, 0.8577], ["Zn", "4i", 0.3382, 0, 0.6989], ["Zn", "4i", 0.4985, 0, 0.3045], ["Ga", "4i", 0.1345, 0, 0.4149], ["Ga", "4i", 0.3369, 0, 0.9732]], "relaxed_in": "r²SCAN", "starting_structure": "a calculated one from the Alexandria database"}, "ground_state": {"method": "r²SCAN", "program": "our DFT code", "energy_above_hull_meV_per_atom": 30, "magnetic_order": "none"}, "run_times": {"this_property": ["Our DFT code, r²SCAN single point with Bader charges (14 atoms, 400 k-points): 22 s on 16 vCPUs (AMD EPYC)."]}}